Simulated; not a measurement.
{"formula": "SrCa3Sn4O12", "space_group": "Pm", "property": "band gap under pressure", "method": {"name": "r²SCAN, from cells of slightly less and more volume with the shape and atoms relaxed, at 0 K", "program": "dft", "known_error": "In our tests of r²SCAN on nine mostly stiff crystals without moments, the gap's dE/d ln V was on average 1.0 eV from the measured one and its dE/dP 7 meV per GPa, though a soft crystal's error per GPa can be many times that."}, "notes": ["The slopes leave out spin–orbit coupling, which can change them.", "The remaining notes are on the crystal's structure and ground state.", "The gap in r²SCAN is typically 20 to 30% too narrow, by our tests."], "structure": {"cell": {"a": 5.567, "b": 7.949, "c": 5.7, "beta": 90.04}, "sites": [["Sr", "1a", -0.0007, 0, 0.0026], ["Ca", "1a", 0.474, 0, 0.4919], ["Ca", "1b", 0.5001, 0.5, 0.5897], ["Ca", "1b", 0.9777, 0.5, 0.0977], ["Sn", "2c", 0.4888, 0.2528, 0.0423], ["Sn", "2c", 0.9898, 0.252, 0.5448], ["O", "1a", 0.5668, 0, 0.0809], ["O", "1a", 0.8897, 0, 0.561], ["O", "1b", 0.0889, 0.5, 0.5109], ["O", "1b", 0.3877, 0.5, 1.0008], ["O", "2c", 0.1962, 0.2086, 0.2527], ["O", "2c", 0.2927, 0.1997, 0.7427], ["O", "2c", 0.6938, 0.305, 0.3367], ["O", "2c", 0.7903, 0.3024, 0.8414]], "relaxed_in": "r²SCAN", "starting_structure": "a calculated one from the Materials Project"}, "values": {"gap_slope_with_pressure_meV_per_GPa": 59.9, "gap_slope_with_log_volume_eV": -9.87, "least_direct_gap_slope_with_log_volume_eV": -10.3, "hydrostatic_bulk_modulus_GPa": 165}, "ground_state": {"method": "r²SCAN", "program": "dft", "energy_above_hull_meV_per_atom": 8, "band_gap_eV": 3.04, "band_gap_with_spin_orbit_eV": 3.05, "magnetic_order": "none"}, "notes_on_the_results": {"notes": ["With 2% less and more volume (steps of 0.02 in ln V), and the shape and atoms relaxed, the pressure changes by +3.44 and −3.15 GPa, which is a bulk modulus of 165 GPa. Each 1% of volume changes a by 0.34%, b by 0.35% and c by 0.30%, and the angles too.", "The r²SCAN gap changes by +199 meV when squeezed and by −195 meV when stretched, so dE/d ln V is −9.87 eV and dE/dP is 59.9 meV per GPa.", "The least direct gap changes by +209 meV when squeezed and by −204 meV when stretched, so its dE/d ln V is −10.31 eV and its dE/dP is 62.6 meV per GPa."]}, "run_times": {"this_property": ["r²SCAN relaxation in a fixed cell, 7 runs (20 atoms, 150 k-points): from 22 s (2 steps) to 33 s (4 steps) on 16 vCPUs (AMD EPYC), summing to 3.1 min.", "r²SCAN single point with band energies, 3 runs (20 atoms, 36 k-points, bands at 60 k-points): 13 to 20 s each on 16 vCPUs (AMD EPYC), summing to 47 s.", "Together these used 63 vCPU-minutes."]}}